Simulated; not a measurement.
{"material": "amorphous Si₀.₈La₀.₂O₁.₉ on monolayer MoTe₂", "family": "amorphous insulators on monolayer channels", "design": {"channel": "MoTe2", "host": "Si", "guest": "La", "share": 0.2, "nitrogen": 0}, "what": "one periodic stack of amorphous Si₀.₈La₀.₂O₁.₉ and monolayer MoTe₂, with two interfaces", "formula": "La10Mo12H8O99Si40Te24", "method": "A stack is periodic, with one perfect trigonal prismatic sheet of 12 formula units between the two faces of a film of the insulator. The film was melted and quenched alone by the learned potential PET-MAD, with every mass set to 25 u, and four hydrogens on each face, which extra anions balance (two H₂O in an oxide). Restraints kept it within 21 Å, the anions apart, and each hydrogen on an anion near its face. That potential, with D3's dispersion, laid the sheet on the film and set the stack's height. Then r²SCAN+rVV10 relaxed its atoms for up to about eight steps at Γ, and r²SCAN at one other k-point lined up the sheet and the film's middle by the potentials at their atoms. The insulator's edges are medians over 6 cells of the glass alone, which PET-MAD quenched and r²SCAN relaxed. They are from PBE0 with 1/ε∞ of exact exchange, in one snapshot of PET-MAD's zero-point and 300 K vibrations. The sheet is cut from the 2H crystal, as r²SCAN+rVV10 relaxes that. Its edges are the free sheet's in HSE06, each moved as spin–orbit coupling moves r²SCAN's. The code is our DFT code, but for the crystal, the spin–orbit shifts and the glass's ε∞, which are VASP's.", "check_against_measurements": {"summary": "This method failed its check, against 20 barriers for holes by photoemission on MoS₂ and WS₂ of one or more layers. A change of insulator was 1.31 eV off (root mean square), where 0.5 was allowed and predicting no change gives 1.28. The values were 1.0 eV off, and the worst, one each of TiO₂ and ZnO, 2.5 eV. Three changes of channel on silica were 0.95 eV off, against 0.57. Six conduction edges by internal photoemission were from 0.4 eV too low to 1.4 eV too high. These figures are from before hydrogen was tethered to the anions in the melt. The channel's gap, which the barrier for electrons subtracts, is unchecked, as are the density, the permittivity and the bonds.", "properties": {}}, "caveats": ["The barriers rest on the dipoles of the film's faces, which the potential and the assumed amount of hydrogen set, and the standard errors leave that out. The potential feels no long-range field, and nothing keeps a film unpolarised. So a stack's barriers are for the film's middle, between faces whose own can differ by 2 eV. An insulator that is grown on a sheet may meet it quite differently, and its screening of the sheet's gap isn't included.", "A stack has a gap if r²SCAN gives it over 0.3 eV at its one k-point. The others are averaged in, and the mean is unsound if they are the majority.", "By our own rule, a cell is partly crystallised if its cations' strongest Bragg peak is over half a perfect crystal's. Glassy ones have 0.15 to 0.4 of it, and some lie between.", "The hybrid's gaps of these glasses can miss those of real films by about 2 eV either way. Silica's is 9.9 eV against a measured 8.9 (Afanas'ev and Stesmans, 2000).", "The quick quench leaves defects in some films, such as molecules of water, or silicon with under four anions."], "against_photoemission": "This very pair wasn't compared. In the check's SiO₂ on multilayer MoTe₂, the insulator's conduction edge over the channel's valence edge is 0.28 eV below one group's measured value. This design may miss by another amount.", "this_stack": {"electron_barrier_ev": 2.632, "hole_barrier_ev": 4.166, "r2scan_gap_at_one_k_point_ev": 1.525}, "mean_of_all_stacks": {"electron_barrier_ev": 2.299, "hole_barrier_ev": 4.497, "percent_with_a_gap": 100.0}, "partly_crystallised": false, "strongest_bragg_peak_of_the_cations": 0.197, "closest_pair_across_without_hydrogen": {"atoms": "Te–O", "angstrom": 3.1}, "hydrogens_on_no_anion": 0, "oxygens_with_two_or_more_hydrogens": 1, "silicons_with_under_four_anions": 0, "quench_ps": 13.8, "structure_from_learned_potential": {"lattice_angstrom": [[12.271, 0.0, 0.0], [-6.135, 10.627, 0.0], [0.0, 0.0, 27.573]], "sites_fractional": [["Mo", 0.1902, 0.6859, 0.0586], ["Te", 0.8568, 0.3509, 0.9932], ["Te", 0.8587, 0.3519, 0.1235], ["Mo", 0.3566, 0.0186, 0.0584], ["Te", 0.0239, 0.6857, 0.9934], ["Te", 0.0235, 0.6837, 0.1243], ["Mo", 0.1897, 0.1843, 0.0571], ["Te", 0.8567, 0.8512, 0.9952], ["Te", 0.8577, 0.8515, 0.1249], ["Mo", 0.3579, 0.519, 0.0574], ["Te", 0.0211, 0.1825, 0.9929], ["Te", 0.026, 0.1862, 0.1233], ["Mo", 0.5236, 0.853, 0.0604], ["Te", 0.1905, 0.5197, 0.9931], ["Te", 0.1916, 0.5187, 0.122], ["Mo", 0.5263, 0.3517, 0.0562], ["Te", 0.1885, 0.0159, 0.993], ["Te", 0.1907, 0.02, 0.1235], ["Mo", 0.6909, 0.6847, 0.0602], ["Te", 0.3569, 0.3518, 0.9914], ["Te", 0.3607, 0.3511, 0.1201], ["Mo", 0.8571, 0.0182, 0.0597], ["Te", 0.5274, 0.6897, 0.9953], ["Te", 0.5213, 0.6828, 0.1244], ["Mo", 0.6906, 0.1848, 0.0588], ["Te", 0.3581, 0.8518, 0.994], ["Te", 0.3549, 0.8522, 0.1244], ["Mo", 0.8578, 0.5186, 0.0584], ["Te", 0.5242, 0.1826, 0.9925], ["Te", 0.5236, 0.1863, 0.123], ["Mo", 0.0238, 0.8511, 0.0594], ["Te", 0.693, 0.5219, 0.9927], ["Te", 0.6896, 0.515, 0.1235], ["Mo", 0.0241, 0.3512, 0.0578], ["Te", 0.6902, 0.0171, 0.9946], ["Te", 0.6908, 0.0197, 0.1251], ["O", 0.0835, 0.5448, 0.5452], ["O", 0.2627, 0.0265, 0.39], ["O", 0.8916, 0.8415, 0.7922], ["O", 0.8765, 0.8699, 0.8846], ["O", 0.3488, 0.7016, 0.3893], ["Si", 0.629, 0.5148, 0.5986], ["O", 0.8723, 0.8247, 0.5257], ["Si", 0.0555, 0.1701, 0.7854], ["O", 0.4023, 0.7624, 0.7682], ["O", 0.927, 0.5921, 0.7656], ["O", 0.0363, 0.2384, 0.2671], ["Si", 0.2291, 0.952, 0.4393], ["Si", 0.2014, 0.1275, 0.5126], ["O", 0.7442, 0.731, 0.6902], ["O", 0.8112, 0.0932, 0.476], ["O", 0.2115, 0.9147, 0.6107], ["La", 0.9961, 0.2149, 0.4324], ["O", 0.5513, 0.2884, 0.5026], ["La", 0.3169, 0.5118, 0.6308], ["O", 0.925, 0.2561, 0.6838], ["O", 0.8104, 0.446, 0.6896], ["O", 0.7989, 0.5277, 0.301], ["O", 0.277, 0.8537, 0.8194], ["O", 0.935, 0.6272, 0.3816], ["O", 0.329, 0.2576, 0.5239], ["O", 0.0965, 0.9071, 0.8496], ["O", 0.1653, 0.3028, 0.8018], ["O", 0.6535, 0.9518, 0.5388], ["O", 0.9237, 0.1645, 0.7708], ["Si", 0.195, 0.9213, 0.8085], ["O", 0.7472, 0.8094, 0.353], ["La", 0.3547, 0.4172, 0.8432], ["Si", 0.1643, 0.7219, 0.2985], ["O", 0.4765, 0.9169, 0.3384], ["O", 0.4705, 0.749, 0.5924], ["O", 0.4967, 0.6571, 0.7045], ["Si", 0.2006, 0.1777, 0.6921], ["O", 0.3256, 0.1734, 0.7108], ["O", 0.6165, 0.5728, 0.3206], ["Si", 0.6815, 0.0685, 0.4989], ["Si", 0.3924, 0.1673, 0.7599], ["O", 0.9783, 0.6906, 0.5613], ["Si", 0.705, 0.2986, 0.3774], ["O", 0.5939, 0.512, 0.7322], ["Si", 0.8907, 0.9246, 0.361], ["O", 0.9671, 0.8636, 0.6128], ["O", 0.0483, 0.3721, 0.6041], ["O", 0.6518, 0.161, 0.3542], ["O", 0.094, 0.4629, 0.2317], ["O", 0.123, 0.2337, 0.3529], ["O", 0.0262, 0.7162, 0.6861], ["Si", 0.5907, 0.4375, 0.7808], ["Si", 0.1493, 0.3768, 0.2512], ["O", 0.2462, 0.4345, 0.2972], ["Si", 0.6043, 0.6174, 0.6934], ["O", 0.7105, 0.1287, 0.7334], ["O", 0.5514, 0.5401, 0.6416], ["Si", 0.2301, 0.3843, 0.352], ["La", 0.6883, 0.7216, 0.8515], ["Si", 0.6915, 0.3098, 0.4929], ["O", 0.5581, 0.6291, 0.4036], ["O", 0.2334, 0.3678, 0.2075], ["O", 0.1556, 0.7902, 0.3499], ["O", 0.1675, 0.4493, 0.385], ["O", 0.4548, 0.7788, 0.4899], ["Si", 0.0578, 0.7004, 0.7406], ["Si", 0.6473, 0.4604, 0.3131], ["Si", 0.8912, 0.7526, 0.5696], ["O", 0.7995, 0.4467, 0.5071], ["Si", 0.5615, 0.0583, 0.3135], ["O", 0.4694, 0.102, 0.2906], ["O", 0.1744, 0.8189, 0.2589], ["O", 0.5591, 0.0137, 0.4629], ["Si", 0.97, 0.9217, 0.8398], ["O", 0.7063, 0.2861, 0.4352], ["Si", 0.1211, 0.9704, 0.6096], ["Si", 0.9141, 0.2581, 0.6247], ["O", 0.4781, 0.6092, 0.8864], ["O", 0.0304, 0.3256, 0.5045], ["O", 0.5971, 0.509, 0.8298], ["Si", 0.2758, 0.7302, 0.7962], ["Si", 0.4359, 0.5039, 0.4238], ["O", 0.1317, 0.0612, 0.5644], ["O", 0.2893, 0.7076, 0.3007], ["Si", 0.0641, 0.1462, 0.3014], ["Si", 0.4725, 0.3594, 0.5101], ["O", 0.1647, 0.6669, 0.7559], ["O", 0.2316, 0.3068, 0.6691], ["O", 0.3103, 0.8837, 0.4534], ["La", 0.9395, 0.8667, 0.71], ["O", 0.2516, 0.4657, 0.5556], ["O", 0.6138, 0.7647, 0.7863], ["O", 0.0831, 0.8242, 0.4354], ["O", 0.2215, 0.6378, 0.6434], ["O", 0.5327, 0.4628, 0.5537], ["Si", 0.4273, 0.8971, 0.4822], ["O", 0.9336, 0.0211, 0.3145], ["La", 0.3527, 0.8488, 0.6311], ["O", 0.9163, 0.0049, 0.4087], ["Si", 0.2497, 0.578, 0.4201], ["Si", 0.7226, 0.3435, 0.6475], ["O", 0.0931, 0.1402, 0.4855], ["O", 0.5118, 0.7201, 0.3236], ["Si", 0.8605, 0.2242, 0.737], ["O", 0.0933, 0.1172, 0.7366], ["La", 0.2589, 0.0107, 0.3058], ["O", 0.4954, 0.9705, 0.6864], ["O", 0.1498, 0.3942, 0.8862], ["O", 0.6313, 0.3729, 0.3609], ["Si", 0.1076, 0.425, 0.546], ["O", 0.4784, 0.4315, 0.4606], ["O", 0.9812, 0.8588, 0.3549], ["O", 0.4535, 0.3056, 0.786], ["O", 0.148, 0.5966, 0.4468], ["O", 0.1711, 0.1245, 0.2795], ["Si", 0.6104, 0.6852, 0.3497], ["Si", 0.4778, 0.6838, 0.7627], ["O", 0.8727, 0.1276, 0.6003], ["O", 0.7563, 0.6454, 0.591], ["Si", 0.5076, 0.8316, 0.5453], ["O", 0.4991, 0.1306, 0.7517], ["Si", 0.9062, 0.5293, 0.3355], ["O", 0.425, 0.9116, 0.5434], ["O", 0.8253, 0.3257, 0.6165], ["O", 0.3895, 0.5461, 0.7846], ["O", 0.1084, 0.8454, 0.7609], ["O", 0.6988, 0.3995, 0.7761], ["O", 0.6601, 0.0546, 0.2748], ["La", 0.9014, 0.0212, 0.5375], ["La", 0.991, 0.6047, 0.4846], ["Si", 0.578, 0.1039, 0.71], ["O", 0.8535, 0.3907, 0.3595], ["O", 0.0353, 0.58, 0.3036], ["O", 0.8851, 0.3564, 0.761], ["O", 0.3367, 0.5347, 0.4501], ["O", 0.1264, 0.0492, 0.6584], ["O", 0.5592, 0.3687, 0.2703], ["Si", 0.036, 0.7787, 0.3801], ["La", 0.0226, 0.5755, 0.6211], ["O", 0.6957, 0.1957, 0.5224], ["O", 0.246, 0.6403, 0.8446], ["Si", 0.8305, 0.4485, 0.7487], ["O", 0.6144, 0.2154, 0.6697], ["O", 0.2872, 0.0682, 0.7971], ["O", 0.3612, 0.4135, 0.3768], ["O", 0.0251, 0.0707, 0.829], ["O", 0.6635, 0.4088, 0.6149], ["Si", 0.4102, 0.7641, 0.3375], ["O", 0.2358, 0.0307, 0.4869], ["H", 0.054, 0.4904, 0.2553], ["H", 0.6266, 0.012, 0.2446], ["H", 0.5366, 0.2805, 0.2737], ["H", 0.2818, 0.3302, 0.2184], ["H", 0.4345, 0.6494, 0.8996], ["H", 0.2391, 0.6844, 0.8724], ["H", 0.1117, 0.3404, 0.8576], ["H", 0.1544, 0.4725, 0.8769]]}, "structure_after_r2scan": {"lattice_angstrom": [[12.271, 0.0, 0.0], [-6.135, 10.627, 0.0], [0.0, 0.0, 27.573]], "sites_fractional": [["Mo", 0.256, 0.7285, 0.0563], ["Te", 0.9232, 0.3946, 0.9905], ["Te", 0.923, 0.3945, 0.1204], ["Mo", 0.4232, 0.0629, 0.0558], ["Te", 0.0907, 0.7296, 0.9908], ["Te", 0.0891, 0.7262, 0.1221], ["Mo", 0.2552, 0.2268, 0.0555], ["Te", 0.9267, 0.8954, 0.992], ["Te", 0.9235, 0.8947, 0.1219], ["Mo", 0.4242, 0.5632, 0.0549], ["Te", 0.0879, 0.2261, 0.9904], ["Te", 0.0879, 0.2265, 0.1204], ["Mo", 0.5907, 0.8965, 0.0561], ["Te", 0.2561, 0.5637, 0.991], ["Te", 0.2581, 0.5619, 0.1207], ["Mo", 0.5924, 0.3955, 0.054], ["Te", 0.2554, 0.0602, 0.9907], ["Te", 0.2579, 0.0634, 0.122], ["Mo", 0.7584, 0.7277, 0.0563], ["Te", 0.4219, 0.3944, 0.9897], ["Te", 0.4266, 0.3956, 0.1186], ["Mo", 0.9213, 0.0603, 0.056], ["Te", 0.5948, 0.7321, 0.9915], ["Te", 0.5898, 0.728, 0.1209], ["Mo", 0.7557, 0.2269, 0.0553], ["Te", 0.4228, 0.8951, 0.9911], ["Te", 0.4229, 0.8959, 0.1213], ["Mo", 0.9233, 0.5621, 0.0555], ["Te", 0.5897, 0.2268, 0.9896], ["Te", 0.5907, 0.2299, 0.1205], ["Mo", 0.0921, 0.895, 0.0572], ["Te", 0.7589, 0.5638, 0.9894], ["Te", 0.7562, 0.5596, 0.1209], ["Mo", 0.0906, 0.3947, 0.0555], ["Te", 0.7563, 0.0607, 0.9901], ["Te", 0.756, 0.0621, 0.1215], ["O", 0.0422, 0.5096, 0.5458], ["O", 0.2555, 0.0077, 0.3909], ["O", 0.8661, 0.8384, 0.7909], ["O", 0.8459, 0.8582, 0.8834], ["O", 0.334, 0.6833, 0.3904], ["Si", 0.6175, 0.5109, 0.5978], ["O", 0.8645, 0.838, 0.5266], ["Si", 0.0297, 0.1629, 0.7886], ["O", 0.374, 0.756, 0.7607], ["O", 0.903, 0.5938, 0.7689], ["O", 0.0509, 0.2262, 0.2613], ["Si", 0.2161, 0.9328, 0.44], ["Si", 0.1895, 0.1102, 0.5122], ["O", 0.7203, 0.721, 0.688], ["O", 0.7953, 0.0726, 0.4738], ["O", 0.1955, 0.9091, 0.6154], ["La", 0.9842, 0.1902, 0.4319], ["O", 0.5381, 0.2683, 0.5027], ["La", 0.2913, 0.5021, 0.6333], ["O", 0.912, 0.2602, 0.694], ["O", 0.7969, 0.4389, 0.6951], ["O", 0.7855, 0.5112, 0.2997], ["O", 0.2574, 0.8523, 0.8147], ["O", 0.9224, 0.6094, 0.3803], ["O", 0.3176, 0.2422, 0.5207], ["O", 0.0664, 0.8896, 0.849], ["O", 0.1412, 0.2957, 0.8041], ["O", 0.6423, 0.9471, 0.5414], ["O", 0.8956, 0.1589, 0.7792], ["Si", 0.1692, 0.915, 0.8079], ["O", 0.7383, 0.7944, 0.3481], ["La", 0.3264, 0.4229, 0.8437], ["Si", 0.1516, 0.7, 0.2978], ["O", 0.4585, 0.8981, 0.3391], ["O", 0.4586, 0.7448, 0.5965], ["O", 0.4732, 0.6483, 0.7009], ["Si", 0.1732, 0.1713, 0.6944], ["O", 0.297, 0.1679, 0.7143], ["O", 0.6022, 0.5555, 0.3188], ["Si", 0.6694, 0.0553, 0.4978], ["Si", 0.3649, 0.1637, 0.7635], ["O", 0.9586, 0.6861, 0.5587], ["Si", 0.6905, 0.2818, 0.3764], ["O", 0.5674, 0.5033, 0.7315], ["Si", 0.8826, 0.9098, 0.3549], ["O", 0.951, 0.8576, 0.6132], ["O", 0.0275, 0.3622, 0.6121], ["O", 0.6363, 0.1411, 0.3564], ["O", 0.1087, 0.4515, 0.2275], ["O", 0.1126, 0.2179, 0.3512], ["O", 0.9951, 0.7053, 0.6855], ["Si", 0.5647, 0.4358, 0.7823], ["Si", 0.1653, 0.3676, 0.2487], ["O", 0.2472, 0.4226, 0.2986], ["Si", 0.581, 0.6072, 0.6917], ["O", 0.6889, 0.1372, 0.7378], ["O", 0.5327, 0.5292, 0.6398], ["Si", 0.2226, 0.3674, 0.3526], ["La", 0.6542, 0.7259, 0.8507], ["Si", 0.6803, 0.297, 0.4919], ["O", 0.5517, 0.6149, 0.4024], ["O", 0.2649, 0.3731, 0.2087], ["O", 0.144, 0.7694, 0.3494], ["O", 0.1587, 0.4298, 0.3864], ["O", 0.4452, 0.7679, 0.4938], ["Si", 0.03, 0.6974, 0.7403], ["Si", 0.6337, 0.4436, 0.3113], ["Si", 0.8754, 0.7536, 0.5676], ["O", 0.7839, 0.4365, 0.5052], ["Si", 0.5541, 0.0382, 0.3144], ["O", 0.4695, 0.0845, 0.2869], ["O", 0.1656, 0.7994, 0.2587], ["O", 0.5433, 0.0002, 0.4639], ["Si", 0.9437, 0.9106, 0.8398], ["O", 0.695, 0.2746, 0.4342], ["Si", 0.1046, 0.9645, 0.6121], ["Si", 0.8962, 0.2489, 0.6353], ["O", 0.4421, 0.6256, 0.8832], ["O", 0.9988, 0.2766, 0.5177], ["O", 0.5699, 0.5128, 0.8295], ["Si", 0.2516, 0.7264, 0.792], ["Si", 0.4305, 0.4903, 0.424], ["O", 0.1236, 0.0559, 0.5658], ["O", 0.2759, 0.6849, 0.3013], ["Si", 0.0659, 0.1317, 0.2989], ["Si", 0.4629, 0.3433, 0.5095], ["O", 0.1357, 0.6606, 0.7538], ["O", 0.2068, 0.3006, 0.6704], ["O", 0.293, 0.8604, 0.4556], ["La", 0.91, 0.8656, 0.7098], ["O", 0.2235, 0.4495, 0.5586], ["O", 0.589, 0.7665, 0.7815], ["O", 0.0695, 0.8067, 0.4341], ["O", 0.198, 0.6334, 0.6416], ["O", 0.5202, 0.443, 0.5541], ["Si", 0.4137, 0.8829, 0.4845], ["O", 0.9319, 0.0052, 0.308], ["La", 0.3393, 0.8455, 0.6337], ["O", 0.9064, 0.9941, 0.4015], ["Si", 0.2388, 0.5585, 0.4217], ["Si", 0.7063, 0.3404, 0.6527], ["O", 0.0829, 0.1218, 0.4834], ["O", 0.4997, 0.7051, 0.3242], ["Si", 0.8391, 0.226, 0.7457], ["O", 0.0615, 0.1131, 0.7371], ["La", 0.2597, 0.9907, 0.3055], ["O", 0.4819, 0.9764, 0.6874], ["O", 0.1243, 0.4053, 0.8867], ["O", 0.6157, 0.3542, 0.3588], ["Si", 0.0754, 0.3964, 0.5521], ["O", 0.4773, 0.421, 0.4606], ["O", 0.9708, 0.8413, 0.3528], ["O", 0.4287, 0.3032, 0.7886], ["O", 0.1338, 0.5697, 0.4499], ["O", 0.1759, 0.1081, 0.2827], ["Si", 0.6004, 0.6702, 0.348], ["Si", 0.4534, 0.6805, 0.7584], ["O", 0.8597, 0.1149, 0.6146], ["O", 0.7356, 0.6464, 0.5859], ["Si", 0.4976, 0.8253, 0.5488], ["O", 0.4691, 0.1232, 0.7553], ["Si", 0.8927, 0.5114, 0.3338], ["O", 0.4119, 0.9025, 0.5452], ["O", 0.7998, 0.3056, 0.6235], ["O", 0.3679, 0.5443, 0.7816], ["O", 0.0855, 0.8447, 0.7587], ["O", 0.6747, 0.3994, 0.7794], ["O", 0.6601, 0.0294, 0.282], ["La", 0.8978, 0.0359, 0.5448], ["La", 0.9778, 0.5917, 0.4842], ["Si", 0.5551, 0.1076, 0.7138], ["O", 0.838, 0.372, 0.3573], ["O", 0.0215, 0.5599, 0.3023], ["O", 0.8647, 0.3578, 0.7708], ["O", 0.3318, 0.5212, 0.4508], ["O", 0.1032, 0.0439, 0.6597], ["O", 0.546, 0.3538, 0.268], ["Si", 0.0247, 0.7612, 0.3784], ["La", 0.9975, 0.5686, 0.6216], ["O", 0.6917, 0.1864, 0.5207], ["O", 0.2227, 0.6333, 0.8388], ["Si", 0.8095, 0.4476, 0.7546], ["O", 0.5858, 0.2223, 0.6752], ["O", 0.2579, 0.0647, 0.8004], ["O", 0.352, 0.3946, 0.3787], ["O", 0.0051, 0.0613, 0.8307], ["O", 0.6711, 0.4213, 0.6169], ["Si", 0.3956, 0.7452, 0.3384], ["O", 0.2203, 0.0084, 0.4885], ["H", 0.0482, 0.4602, 0.247], ["H", 0.6369, 0.9884, 0.251], ["H", 0.5281, 0.2668, 0.2692], ["H", 0.3306, 0.3595, 0.2212], ["H", 0.4178, 0.6382, 0.915], ["H", 0.2792, 0.675, 0.8657], ["H", 0.0749, 0.3442, 0.8617], ["H", 0.127, 0.4819, 0.8756]]}, "definitions": "The barrier for holes is the channel's valence edge less the insulator's, and that for electrons is the insulator's conduction edge less the channel's. By our own rule, the glass's valence edge passes over one filled level for every 20 anions, which in oxides usually puts it 0.2 to 0.7 eV under the highest, and with nitrogen can put it further. Its conduction edge passes over up to as many empty levels that are spread over fewer than ten atoms.", "run_times": ["r²SCAN and HSE06 on the channel in our DFT code, 2 runs (3 to 12 atoms): 17 to 235 s each on 16 vCPUs (AMD EPYC, Intel Xeon).", "melt, quench and vibrations of the glass with PET-MAD, 6 runs (116 atoms): 2,178 to 2,872 s each on 4 vCPUs (AMD EPYC).", "r²SCAN relaxation of the glass in our DFT code, 6 runs (116 atoms): 149 to 492 s each on 16 vCPUs (AMD EPYC).", "levels of the glass in our DFT code, once with HSE06 and twice with dielectric-dependent PBE0, 6 runs (116 atoms): 288 to 485 s each on 16 vCPUs (AMD EPYC, Intel Xeon).", "melt and quench of the film with PET-MAD, 16 runs (157 atoms): 2,256 to 3,420 s each on 4 vCPUs (AMD EPYC).", "relaxation of the sheet on the film with PET-MAD and D3, 16 runs (193 atoms): 603 to 2,028 s each on 4 vCPUs (AMD EPYC).", "r²SCAN+rVV10 relaxation of the stack in our DFT code, 16 runs (193 atoms): 109 to 345 s each on 16 vCPUs (AMD EPYC, Intel Xeon)."]}